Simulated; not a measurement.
{"formula": "K2CeCu2Se4", "space_group": "C2/m", "property": "effective masses", "method": {"name": "r²SCAN+rVV10 without spin–orbit coupling or phonons, as the bare bands' conductivity masses, averaged over each edge's carriers at 300 K", "program": "The DFT code and BoltzTraP2 26.3.1"}, "notes": ["A carrier's mass is the harmonic mean over directions.", "The distance to the next band is the least at one k-point, among the states within 0.1 eV of the edge.", "Values are capped at 50 mₑ. A heavier mass is only rough, and the interpolation's noise can make it far too light.", "Coordinates of k are in the reciprocal axes of the conventional cell.", "The remaining notes are on the crystal's structure and ground state.", "r²SCAN leaves the 4f electron of trivalent Ce at the Fermi level, which can make an insulator a metal. A partly filled 4f shell has several states in r²SCAN, and a calculation can end in one that is up to 0.1 eV per atom above the lowest.", "r²SCAN+rVV10 puts Cu's and Ag's filled d levels too high, so such a compound's gap is typically 0.6 to 1.1 eV too narrow, and can close."], "caution": "Some of these results are doubtful; see the notes after them.", "values": {"electron_mass_mₑ": 25, "electron_masses_by_direction_mₑ": {"along b": 8.7, "at 3° from c": "over 50", "at 3° from the normal to the bc plane": "over 50"}, "electron_density_of_states_mass_mₑ": 25, "effective_density_of_conduction_states_at_300_K_per_cm3": 3.1e+21, "conduction_bottom_at": "zone-boundary point k = (0.5, 0.5, 0)", "distance_to_the_next_conduction_band_eV": 0.01, "hole_mass_mₑ": 1.3, "hole_masses_by_direction_mₑ": {"along b": 0.45, "along a": 15, "normal to the ab plane": "over 50"}, "hole_density_of_states_mass_mₑ": 4.1, "effective_density_of_valence_states_at_300_K_per_cm3": 2.1e+20, "valence_top_at": "Γ", "distance_to_the_next_valence_band_eV": 0.31}, "structure": {"cell": {"a": 14.856, "b": 4.088, "c": 7.779, "beta": 109.84}, "sites": [["K", "4i", 0.1358, 0, 0.5625], ["Ce", "2a", 0, 0, 0], ["Cu", "4i", 0.3192, 0, 0.0117], ["Se", "4i", 0.2025, 0, 0.18], ["Se", "4i", 0.4786, 0, 0.2418]], "relaxed_in": "r²SCAN+rVV10", "starting_structure": "a calculated one, made by putting other elements into a structure from the Materials Project or the Crystallography Open Database and relaxing it with the learned potential PET-OMat"}, "ground_state": {"method": "r²SCAN+rVV10", "program": "dft", "energy_above_hull_meV_per_atom": 0, "magnetic_order": "none"}, "notes_on_the_results": {"notes": ["Electrons, whose edge lies at the zone-boundary point k = (0.5, 0.5, 0): 8.69 mₑ along b, 210 at 3° from c and 1300 at 3° from the normal to the bc plane, with a harmonic mean of 24.9. Their density-of-states mass, with all bands and valleys, is 25.1 mₑ. At the edge's own wavevector, the next band lies 0.04 eV higher. Among the states within 0.1 eV of the edge, that vertical distance falls to about 0.01 eV.", "Holes, whose edge lies at Γ: 0.45 mₑ along b, 14.8 along a and 120 normal to the ab plane, with a harmonic mean of 1.30. Their density-of-states mass, with all bands and valleys, is 4.13 mₑ. At the edge's own wavevector, the next band lies 0.41 eV lower. Among the states within 0.1 eV of the edge, that vertical distance falls to about 0.31 eV.", "HSE06 puts the conduction bottom at zone-boundary point k = (0.5, 0.5, −0.5), so the electrons' masses may differ from these.", "The gap of these bands, 0.24 eV, is well under HSE06's with spin–orbit coupling, 0.97, so their edges may be other states than the real ones, or have other shapes.", "The conduction band may be cerium's 4f, which r²SCAN misplaces.", "The remaining notes are on the crystal's structure and ground state.", "Its Ce comes out tetravalent, with no moment, which is doubtful in a compound without N, O, F or Cl: in our tests Ce was trivalent in all 30 such compounds that had a gap and a measured structure, though most of their formulas ask for that. So the real crystal, if it exists, may have moments on Ce, and then a narrower gap or none, whatever the method's usual error."], "on_the_method": {"known_error": "We have no test on bands as narrow as its electrons', whose masses depend strongly on the functional, and whose real carriers often hop as small polarons."}}, "run_times": {"this_property": ["r²SCAN+rVV10 single point with band energies, 5 runs (9 atoms, 108 k-points): from 8 s (bands at 198 k-points) to 20 s (bands at 320 k-points) on 16 vCPUs, summing to 60 s.", "r²SCAN+rVV10 single point with band energies (9 atoms, 108 k-points, bands at 1 k-point): 10 s on 4 vCPUs (AMD EPYC).", "BoltzTraP2, band interpolation and Boltzmann transport (9 atoms, 9 bands, 481 irreducible k-points): 7 s on 4 vCPUs (Intel Xeon).", "Together these used 17 vCPU-minutes."]}}